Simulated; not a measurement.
{"formula": "Pt5Se4", "space_group": "P2_1/c", "property": "relaxed structure and ground state", "method": {"name": "B3LYP", "program": "dft", "in_general": "The crystal is relaxed with density functional theory in a plane-wave PAW code, using B3LYP, a hybrid functional that was fitted to molecules, with a fifth of exact exchange, with spin. DFT starts from a learned potential's guess (PET-MAD or PET-OMat) where that lies near the starting structure, and from the starting structure too where the guess goes far. A few collinear magnetic orders are tried wherever a moment survives, and the relaxation keeps the starting symmetry unless such an order lowers it. All this is at 0 K, for perfectly ordered crystals, without zero-point energy, spin–orbit coupling, a Hubbard U or long-range dispersion forces. Here r²SCAN relaxes each crystal first and searches its magnetic orders. B3LYP then relaxes it again on a coarser k-mesh, and its energy is corrected to the usual mesh by the change that r²SCAN shows between the two. In HSE06, where we tested it, that leaves an error of about 2 meV per atom in an insulator, and up to 20 in a metal. Where both functionals give a crystal no moments and a gap of over 0.15 eV, and r²SCAN shows that the coarser mesh displaces its structure, that is corrected in the same way."}, "notes": ["B3LYP began from r²SCAN's result, and ran on a coarser k-mesh. Its energy is corrected to the usual mesh by the change that r²SCAN shows between the two, which in a metal leaves it uncertain by 5 to 20 meV per atom."], "values": {"volume_Å3_per_atom": 19.68, "density_g_per_cm3": 12.1, "formation_energy_eV_per_atom": -0.406, "band_gap_eV": 0.0, "magnetic_order": "none"}, "structure": {"cell": {"a": 6.72, "b": 4.717, "c": 11.428, "beta": 102.04}, "sites": [["Pt", "2a", 0, 0, 0], ["Pt", "4e", 0.2242, 0.1598, 0.6712], ["Pt", "4e", 0.3311, 0.6703, 0.0021], ["Se", "4e", 0.0873, 0.1343, 0.3632], ["Se", "4e", 0.4852, 0.543, 0.3564]], "relaxed_in": "B3LYP", "starting_structure": "a measured one from the Crystallography Open Database", "before_relaxation": {"space_group": "P2_1/c", "cell": {"a": 6.577, "b": 4.61, "c": 11.122, "beta": 101.59}, "sites": [["Pt", "2a", 0, 0, 0], ["Pt", "4e", 0.223, 0.163, 0.674], ["Pt", "4e", 0.331, 0.67, 0.003], ["Se", "4e", 0.089, 0.132, 0.364], ["Se", "4e", 0.491, 0.532, 0.359]]}}, "measured": ["Measured at an unlisted temperature: a = 6.577 Å, b = 4.610 Å, c = 11.122 Å and β = 101.59° (Matković and Schubert, Journal of the Less Common Metals, 1977; COD 9012387). The relaxed volume is 7.2% larger. In the measured cell, the relaxed fractional coordinates put every atom within 0.07 Å of its measured place."], "notes_on_the_results": {"notes": ["Relaxed Pt₅Se₄: space group P2_1/c, 18 atoms in the primitive cell, 19.68 Å³ per atom, 12.10 g/cm³", "Neighbours: Pt1 has 2 Se at 2.48 Å and 4 Pt (2 at 2.71 and 2 at 2.73 Å). Pt2 has 4 Se at 2.47 to 2.73 Å and 2 Pt at 2.69 and 2.73 Å [PtSe₄, with angles of 76 to 164°; 1 more Se at 3.45 Å]. Pt3 has 3 Se (1 at 2.49 and 2 at 2.53 Å) and 3 Pt (1 at 2.69, 1 at 2.71 and 1 at 2.79 Å). Se1 has 4 Pt at 2.47 to 2.73 Å. Se2 has 4 Pt (1 at 2.48, 2 at 2.53 and 1 at 2.63 Å).", "Formation energy: −0.406 eV per atom, from fcc Pt (space group Fm-3m, ferromagnetic in the lowest state that our search found in B3LYP, unlike the real metal) and trigonal Se (space group P3_121).", "Magnetism: no moments. No lower state with moments came from a search in r²SCAN, or from a start with high spins in B3LYP. B3LYP wasn't started with opposed spins, with which it often opens a gap in a salt whose d levels are partly filled. So such a state may lie lower.", "r²SCAN had relaxed the crystal to 18.78 Å³ per atom.", "Band gap (B3LYP): none, so it is a metal."]}, "run_times": {"this_calculation": ["r²SCAN single point, 5 runs (18 atoms): from 10 s (36 k-points) to 2.2 min (288 k-points) on 4 vCPUs, summing to 5.5 min.", "r²SCAN single point, 2 runs (18 atoms): 14 s (108 k-points, light settings) and 23 s (288 k-points) on 16 vCPUs.", "r²SCAN relaxation (18 atoms, 120 k-points, 6 steps): 19 s on 16 vCPUs (AMD EPYC).", "r²SCAN+U single point (18 atoms, 32 k-points, spin-polarised): 25 s on 4 vCPUs (AMD EPYC).", "r²SCAN+U single point, 4 runs (18 atoms): from 13 s (108 k-points, spin-polarised, light settings) to 27 s (288 k-points) on 16 vCPUs, summing to 81 s.", "B3LYP single point, 2 runs (18 atoms, 36 k-points): 3.1 to 8.9 min each on 16 vCPUs (AMD EPYC).", "B3LYP single point, 2 runs (18 atoms, 36 k-points, spin-polarised): 3.4 to 4.3 min each on 32 vCPUs (AMD EPYC).", "PBEsol+U single point (18 atoms, 8 k-points, spin-polarised): 8 s on 4 vCPUs (AMD EPYC).", "B3LYP relaxation (18 atoms, 36 k-points, 6 steps): 21 min on 16 vCPUs (AMD EPYC).", "Together these used 14 vCPU-hours."]}}